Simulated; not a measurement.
{"formula": "Sr2Ni2In3", "space_group": "C2/m", "property": "Bader charges", "method": {"name": "r²SCAN, with Bader's analysis of the density", "program": "our DFT code", "known_error": "In our tests on over 100 crystals, our DFT code's and VASP's mean charges of an element differed by 0.01 e in the median, and by about 0.3 e at most, in perchlorates, where our DFT code's match a calculation with all the electrons."}, "notes": ["A Bader charge is not an oxidation state: in a salt it's usually smaller, and in an alloy it also counts how the atoms share the space.", "Our own script averages the atoms' charges, and gives any maximum of the density on a bond between two like atoms of a non-metal or metalloid to those atoms.", "Electrons between the atoms, as in an electride, count as an atom's unless the density has a maximum there."], "structure": {"cell": {"a": 11.22, "b": 4.34, "c": 7.831, "beta": 119.7}, "sites": [["Sr", "4i", 0.3611, 0, 0.2273], ["Ni", "4i", 0.3793, 0, 0.8034], ["In", "2a", 0, 0, 0], ["In", "4i", 0.1476, 0, 0.4449]], "relaxed_in": "r²SCAN", "starting_structure": "a calculated one from the Alexandria database"}, "values": {"mean_charges_e": {"Sr": 1.29, "Ni": -0.73, "In": -0.37}, "mean_basin_volumes_Å3": {"Sr": 20.8, "Ni": 20.7, "In": 27.5}}, "ground_state": {"method": "r²SCAN", "program": "our DFT code", "energy_above_hull_meV_per_atom": 96, "magnetic_order": "none"}, "run_times": {"this_property": ["Our DFT code, r²SCAN single point with Bader charges (7 atoms, 576 k-points): 14 s on 16 vCPUs (AMD EPYC)."]}}